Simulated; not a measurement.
{"formula": "CeAc2CrO6", "space_group": "Fm-3m", "property": "band gap", "method": {"name": "HSE06, without phonons or spin–orbit coupling", "program": "dft", "known_error": "In our tests on 44 magnetic insulators of 3d metals, HSE06 missed the measured gap, mostly an edge of absorption, by 0.7 eV on average, and was usually too wide."}, "notes": ["Whether the gap is direct is judged in the zone of the magnetic cell, which is twice as large as the crystal's primitive cell and folds its bands.", "HSE06 can hold up moments and open a false gap in a compound that is really a metal, as many with one d electron or a mixed valence are.", "HSE06 with spin–orbit coupling isn't set up here for magnets.", "Spin–orbit coupling, which is left out, splits a partly filled f shell, and may change this gap markedly.", "The remaining notes are on the crystal's structure and ground state.", "r²SCAN+U can choose the wrong magnetic order, or give one to a crystal that really has none."], "caution": "The crystal's structure or ground state is in some doubt; see the notes after the results.", "structure": {"cell": {"a": 8.399}, "sites": [["Ce", "4a", 0, 0, 0], ["Cr", "4b", 0.5, 0.5, 0.5], ["Ac", "8c", 0.25, 0.25, 0.25], ["O", "24e", 0.2681, 0, 0]], "relaxed_in": "r²SCAN+U (U = 1 eV on Ce and 1 eV on Cr)", "starting_structure": "a calculated one from the Alexandria database"}, "values": {"band_gap_eV": 0.96, "gap_type": "indirect, but nearly direct", "least_direct_gap_eV": 0.98, "band_gap_with_spin_orbit_eV": null, "sizes_of_the_largest_moments_within_atomic_spheres_μB": {"Cr": 2.38, "Ce": 0.87}}, "ground_state": {"method": "r²SCAN+U", "program": "dft", "energy_above_hull_meV_per_atom": 243, "band_gap_eV": 0.0, "band_gap_with_spin_orbit_eV": 0.0, "magnetic_order": "antiferromagnetic"}, "notes_on_the_results": {"notes": ["The structure was relaxed as a metal's, since r²SCAN+U leaves it no gap.", "The remaining notes are on the crystal's structure and ground state.", "The crystal comes out as a metal with its U, which suits insulators: a U favours moments, and an order of charges or orbitals that would open a gap can be missed."]}, "run_times": {"this_property": ["HSE06 single point with band energies, 3 runs (20 atoms, 18 k-points, bands at 5 k-points, spin-polarised): 11 min each on 32 vCPUs (Intel Xeon), summing to 33 min.", "PBEsol+U single point, 2 runs (20 atoms, 8 k-points, spin-polarised): 17 to 25 s each on 4 vCPUs (Intel Xeon).", "PBEsol+U search for the lowest filling of the orbitals (20 atoms, 8 k-points, spin-polarised, light settings): 58 s on 4 vCPUs (Intel Xeon).", "Together these used 18 vCPU-hours."]}}